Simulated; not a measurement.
{"formula": "CaGa4", "space_group": "C2/m", "property": "phonon-limited electrical resistivity", "method": {"name": "Harmonic phonons and their coupling to the electrons by linear response in r²SCAN, without spin–orbit coupling, and then the Boltzmann equation, whose result our own script scales to the converged plasma energy", "program": "dft", "known_error": "In our tests it gave 0.35 to 1.6 times the measured resistivities of 37 compounds, and typically 0.85 times."}, "notes": ["The mesh of phonons stands for a supercell 12 Å wide. The electrons' smearing of 0.4 eV, with which the phonons were calculated, can hide a weak charge-density wave. For the sums over the Fermi surface, the phonons and their coupling were interpolated onto a much denser mesh.", "The resistivity that is given without an axis is the inverse of the conductivity's mean over directions, the mean free path is a mean too, and the plasma energy a root mean square.", "In our tests on 20 superconductors, λ in r²SCAN was typically 1.5 times the value inferred from experiment."], "structure": {"cell": {"a": 6.146, "b": 6.092, "c": 6.07, "beta": 119.13}, "sites": [["Ca", "2a", 0, 0, 0], ["Ga", "4h", 0, 0.2313, 0.5], ["Ga", "4i", 0.4049, 0, 0.7689]], "relaxed_in": "r²SCAN", "starting_structure": "a calculated one from the Materials Project"}, "values": {"resistivity_300K_microohm_cm": 37, "principal_resistivity_300K_microohm_cm": [29, 32, 66], "directions_of_principal_resistivity": ["along a", "along b", "at 29° to c"], "resistivity_rise_300K_percent_per_K": 0.35, "resistivity_77K_microohm_cm": 7.2, "resistivity_of_8nm_wire_along_best_of_three_axes_300K_microohm_cm": 60, "current_weighted_mean_free_path_300K_nm": 12, "drude_lifetime_300K_fs": 12, "electronic_thermal_conductivity_by_wiedemann_franz_300K_W_per_m_K": 20, "plasma_energy_eV": 3.3, "principal_plasma_energy_eV": [2.4, 3.5, 3.8], "directions_of_principal_plasma_energy": ["at 29° to c", "along b", "along a"], "root_mean_square_fermi_speed_1e6_m_per_s": 0.74, "states_of_both_spins_at_fermi_level_per_eV_per_atom": 0.15, "electron_phonon_coupling_lambda": 0.37, "transport_electron_phonon_coupling": 0.35, "phonon_energy_below_which_half_of_the_transport_coupling_lies_meV": 9.5, "phonon_energy_below_which_half_of_the_resistivity_at_77K_lies_meV": 8.3}, "ground_state": {"method": "r²SCAN", "program": "dft", "energy_above_hull_meV_per_atom": 0, "magnetic_order": "none"}, "notes_on_the_results": {"notes": ["In μΩ cm, the resistivity is 1207 times the transport coupling, λ_tr, over the square of the plasma energy in eV, times 0.97 for how fully 300 K excites the phonons, and times 0.97 for the rest: the current favours the states that scatter least, and the bands change within kT of the Fermi level. The rise with temperature and the value at 77 K are by Ziman's formula, which at 77 K lay 10 to 80% above the full Boltzmann equation in our tests.", "The wire is a square one along a, the best of three directions at right angles, whose walls scatter every electron diffusely. Wires in other directions may differ: in our two tests on cubic metals, they gave up to 7% more in NiAl, and about twice as much in ReO₃.", "The mean free path isn't scaled to the converged plasma energy, and its convergence with the mesh for the Fermi surface wasn't checked. With an eighth of the points on the mesh for the Fermi surface, the resistivity comes out 2% lower, and changes by up to 2% along single directions, and the wire's differs by 8%. The density of states on the mesh for the Fermi surface is 5% above the converged one, so λ is probably about as much too high. The figure that is given for the states at the Fermi level is the converged one, and not the mesh's. The phonons' own mesh wasn't refined. At q = (0, 1, 0), q = (0.5, 0.5, 0), q = (0.5, 0.5, −0.5) and q = (1, 0, −0.5) in the reciprocal axes of the cell that is given, where a distortion would double the primitive cell, the phonons are merely interpolated, so an instability there could be missed."]}, "run_times": {"this_property": ["r²SCAN single point (5 atoms, 96 k-points): 5 s on 4 vCPUs (AMD EPYC).", "r²SCAN relaxation, 2 runs (5 atoms, 4 steps): 7 s (384 k-points) and 15 s (864 k-points) on 16 vCPUs (AMD EPYC).", "r²SCAN DFPT electron–phonon coupling with its ground state, Boltzmann resistivity and Eliashberg equations (5 atoms, 486 k-points, 18-point q-mesh, 9,216-point fine k- and q-mesh): 32 min on 60 vCPUs (Intel Xeon).", "Together these used 32 vCPU-hours."]}}